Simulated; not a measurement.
{"formula": "MgO", "space_group": "Fm-3m", "property": "the elastic constants, and the bulk, shear and Young's moduli", "method": {"name": "small strains, starting from the crystal as relaxed in PBE+D3", "program": "our DFT code", "run_in": "PBE+D3", "as_run": ["Our DFT code strained the relaxed crystal, in PBE+D3."], "in_general": "The cell is strained slightly along each independent direction, its atoms are relaxed, and the elastic constants are read from the stresses, in the ground state's own method and magnetic order. The moduli are Hill's means for a dense polycrystal at 0 K. They say how a perfect crystal gives at first, and nothing of when it yields or breaks. Our DFT code, VASP or ABINIT gives the forces and stresses, and our own scripts fit the constants to them. Outside our DFT code they also relax the atoms, and they correct VASP's stress for its cutoff."}, "notes": ["Our DFT code strained the relaxed crystal, in PBE+D3."], "values": {"bulk_modulus_in_GPa": 159, "shear_modulus_in_GPa": 129, "Young's_modulus_in_GPa": 305}, "structure": {"cell": {"a": 4.208}, "sites": [["Mg", "4a", 0, 0, 0], ["O", "4b", 0.5, 0.5, 0.5]], "relaxed_in": "PBE+D3", "starting_structure": "a measured one from the Crystallography Open Database"}, "notes_on_the_results": {"notes": ["Elastic constants in GPa (atoms relaxed under strains of about 1%): C₁₁ = 302, C₁₂ = 87.9, C₄₄ = 146.", "A polycrystal, by Hill's mean: bulk modulus 159 GPa, shear modulus 129 GPa, Young's modulus 305 GPa, Poisson's ratio 0.18."]}, "run_times": {"this_calculation": ["Our DFT code, PBE+D3 relaxation in a fixed cell for the elastic constants, 2 runs (2 atoms, 10×10×10 k-mesh, 1 step): 1 to 3 s each on 4 vCPUs (Intel Xeon)."]}}